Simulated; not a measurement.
{"material": "amorphous Sb₁₃In₆Se₈₁", "nominal_atomic_percent": {"In": 6.0, "Sb": 13.0, "Se": 81.0}, "how_its_cells_were_made": "A learned potential (a NEP) cooled 6 melts of about 100 atoms (starting temperature 1200 K) at 0.7 to 2.1 K/ps, under 0.3 GPa, and another, PET-MAD, annealed them. VASP, in r²SCAN+rVV10 without spin, then relaxed each glass's atoms and volume at 0 K. The melts were cooled under a load, which was chosen to bring six trial glasses near their measured densities. So fast a quench leaves more disorder than a real glass has, and the composition may really crystallise or unmix.", "cell": "Number 2 of 6. One cell's values scatter about the glass's.", "atoms_in_the_cell": {"In": 6, "Sb": 12, "Se": 79}, "structure": {"method": "A learned potential's quench, last relaxed in r²SCAN+rVV10 by our DFT code.", "cubic_cell_side_angstrom": 14.33, "positions_angstrom": {"In": [[11.46, 9.49, 14.31], [3.61, 9.89, 2.01], [1.71, 12.55, 0.35], [3.86, 2.87, 5.91], [2.61, 3.4, 9.07], [2.97, 6.14, 11.51]], "Sb": [[5.87, 14.02, 1.25], [10.22, 13.22, 1.75], [8.22, 12.97, 10.06], [6.83, 12.44, 4.38], [10.21, 10.02, 3.79], [4.63, 9.63, 5.91], [13.84, 11.12, 2.55], [0.11, 4.09, 6.05], [13.89, 10.38, 11.67], [10.46, 2.89, 7.52], [3.25, 6.38, 7.05], [10.55, 3.22, 1.4]], "Se": [[13.0, 8.19, 12.64], [6.9, 12.77, 13.49], [10.08, 6.23, 11.28], [11.43, 12.35, 3.96], [1.11, 8.06, 4.29], [4.31, 1.43, 0.15], [14.12, 9.36, 9.25], [13.56, 2.68, 9.91], [2.39, 13.12, 8.63], [4.31, 11.96, 0.56], [1.05, 12.09, 7.01], [9.92, 9.96, 10.97], [9.82, 0.39, 6.94], [6.25, 7.08, 9.54], [10.18, 3.9, 11.53], [9.82, 3.68, 5.14], [11.9, 6.82, 9.89], [4.93, 13.02, 6.11], [7.71, 6.7, 13.59], [2.65, 2.59, 11.49], [9.54, 6.35, 0.74], [6.05, 10.04, 3.78], [4.84, 7.2, 5.08], [7.43, 9.78, 7.36], [12.59, 11.86, 0.38], [1.22, 9.97, 0.72], [8.95, 0.56, 3.37], [8.2, 3.76, 8.49], [1.49, 5.75, 9.31], [2.07, 1.62, 7.29], [1.61, 13.77, 12.45], [4.39, 8.18, 8.79], [0.98, 7.81, 6.56], [5.51, 5.45, 11.05], [12.26, 1.22, 1.68], [4.5, 12.02, 11.22], [8.16, 7.76, 6.25], [10.56, 13.63, 8.85], [5.52, 1.88, 12.52], [13.67, 0.25, 9.79], [2.33, 10.15, 4.31], [12.99, 5.48, 4.39], [2.84, 8.65, 12.18], [9.13, 9.86, 13.21], [4.71, 7.76, 1.07], [3.55, 0.84, 3.24], [8.68, 10.94, 1.93], [11.9, 8.62, 2.39], [2.94, 11.09, 9.77], [0.36, 3.22, 11.85], [2.51, 4.78, 13.7], [1.78, 6.46, 0.86], [8.24, 1.68, 1.36], [7.24, 4.94, 3.15], [14.15, 1.64, 5.13], [6.29, 5.01, 0.06], [5.45, 1.81, 4.21], [6.57, 0.37, 9.06], [10.51, 7.85, 6.42], [8.73, 13.89, 12.45], [2.33, 4.73, 4.81], [7.6, 4.54, 5.43], [11.59, 11.61, 11.23], [11.57, 3.19, 13.29], [13.59, 13.97, 12.01], [13.41, 4.39, 2.33], [7.73, 2.15, 10.11], [6.49, 11.04, 10.46], [0.79, 13.51, 2.56], [8.46, 11.65, 6.35], [13.78, 6.13, 0.79], [11.34, 6.05, 7.74], [8.55, 6.92, 2.78], [13.47, 11.34, 8.14], [7.32, 3.15, 13.32], [4.93, 8.7, 13.25], [4.85, 4.32, 7.86], [12.08, 1.43, 4.08], [3.14, 13.1, 4.55]]}}, "density": {"method": "The volume that VASP's r²SCAN+rVV10 gave after the learned potential's quench.", "known_error": "It was about 4% under the measured density in 32 chalcogenide glasses and films.", "g_per_cm3": 4.73}, "thermal_conductivity": {"method": "Calculated by the harmonic theory of Allen and Feldman, in r²SCAN+rVV10 without spin, by our plane-wave PAW DFT code. That relaxed the cell's atoms again at its volume, to 0.003 eV/Å, and found its force constants by perturbation theory, at 300 eV and Γ. They were interpolated to 4×4×4 wavevectors, with the long-ranged forces of the Born charges. A mode's diffusivity sums its couplings to the others by the heat flux, and we gave that sum's delta function a Gaussian's standard deviation of 0.35 meV, which is four spacings of the lower half of the modes. The modes have Bose–Einstein statistics, and the structure is frozen at every temperature. Anharmonicity, the long free paths of sound waves, any electrons' heat and a film's interfaces are left out.", "known_error": "It usually reads low, and it failed its check on changes. For about 35 chalcogenide glasses and films at room temperature, it gave a median of about 0.75 of the measured value, and 0.6 to 1.15 for eight in ten. Most bulk selenides read about 0.7, as did Ge₂Sb₂Te₅, the best-measured film, while one laboratory's films and two Te-rich glasses mostly read high. It followed the changes among bulk Ge–Ga–Se glasses, but among like tellurides it did worse than assuming none. Other temperatures are unchecked, and many such glasses soften or crystallise below 600 K.", "cautions": ["Some of these results are doubtful; see the notes after them."], "at_300_k_w_per_m_k": 0.139, "along_x_y_and_z_at_300_k_w_per_m_k": [0.133, 0.136, 0.149], "by_temperature_w_per_m_k": {"100 K": 0.129, "150 K": 0.135, "200 K": 0.137, "250 K": 0.138, "300 K": 0.139, "400 K": 0.14, "500 K": 0.14, "600 K": 0.14}, "notes_on_the_results": {"cautions": ["In this cell, some interpolated modes away from Γ are imaginary, and are left out.", "It had an imaginary mode of 0.3 cm⁻¹ at Γ, and was pushed along that and relaxed again."]}}, "notes_on_the_results": {"remarks": ["2 of the 6 melts showed Bragg peaks at first, and ended amorphous only when cooled again, faster."]}, "run_times": ["r²SCAN+rVV10 relaxation, perturbation theory with a field and Allen–Feldman sums in our DFT code (97 atoms): 2,084 s on 16 vCPUs (AMD EPYC)."]}